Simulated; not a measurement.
{"material": "amorphous Ge₄₄As₂₀Te₃₆", "nominal_atomic_percent": {"As": 20.0, "Ge": 44.0, "Te": 36.0}, "how_its_cells_were_made": "A learned potential (a NEP) cooled 6 melts of about 100 atoms (starting temperature 1200 K) at 0.7 K/ps, under 0.3 GPa, and another, PET-MAD, annealed them. VASP, in r²SCAN+rVV10 without spin, then relaxed each glass's atoms and volume at 0 K. The melts were cooled under a load, which was chosen to bring six trial glasses near their measured densities. So fast a quench leaves more disorder than a real glass has, and the composition may really crystallise or unmix.", "cell": "Number 1 of 6. One cell's values scatter about the glass's.", "atoms_in_the_cell": {"As": 20, "Ge": 44, "Te": 36}, "structure": {"method": "A learned potential's quench, last relaxed in r²SCAN+rVV10 by our DFT code.", "cubic_cell_side_angstrom": 14.269, "positions_angstrom": {"As": [[13.23, 5.35, 5.02], [10.88, 5.86, 4.49], [8.7, 10.25, 13.64], [6.04, 8.53, 1.01], [7.57, 1.1, 6.83], [5.77, 6.21, 1.86], [4.35, 10.31, 4.92], [4.89, 3.19, 8.16], [9.64, 9.89, 9.41], [9.45, 14.2, 9.93], [7.36, 11.59, 6.32], [7.38, 12.82, 10.28], [2.43, 5.5, 3.41], [3.28, 3.68, 13.83], [14.05, 12.38, 4.48], [7.04, 5.3, 14.22], [1.91, 3.04, 3.41], [5.65, 9.36, 8.89], [4.77, 0.7, 1.92], [10.63, 12.81, 8.26]], "Ge": [[12.42, 1.96, 13.24], [12.36, 0.37, 7.77], [8.67, 2.34, 2.68], [5.76, 5.53, 8.72], [13.74, 8.78, 2.39], [0.55, 3.19, 12.86], [8.82, 2.71, 8.41], [5.64, 1.97, 10.15], [6.41, 0.15, 8.76], [3.38, 2.11, 5.4], [5.57, 8.72, 6.43], [2.76, 3.73, 9.2], [13.47, 9.55, 9.07], [0.14, 10.09, 0.28], [2.64, 10.72, 6.64], [7.69, 12.6, 13.96], [7.54, 10.95, 8.69], [12.36, 14.05, 5.24], [10.11, 10.83, 11.71], [13.72, 3.49, 3.44], [8.93, 13.4, 6.62], [8.9, 10.11, 5.08], [5.2, 7.91, 12.96], [3.35, 12.27, 12.73], [3.45, 5.58, 1.13], [0.97, 0.25, 3.32], [2.18, 11.36, 10.54], [0.1, 6.41, 3.02], [2.37, 6.99, 8.37], [10.56, 10.49, 1.02], [5.82, 3.13, 0.06], [13.35, 4.09, 9.54], [13.35, 9.96, 4.6], [3.86, 11.05, 8.76], [6.3, 0.71, 13.43], [3.73, 9.15, 1.38], [2.76, 2.02, 1.26], [11.12, 7.1, 10.84], [10.63, 13.27, 11.89], [11.65, 5.51, 12.71], [1.15, 12.71, 6.5], [9.16, 11.27, 2.96], [10.01, 6.84, 6.76], [9.69, 3.67, 4.85]], "Te": [[1.0, 0.27, 0.52], [1.09, 1.14, 6.55], [9.21, 4.53, 1.2], [6.87, 12.22, 2.23], [14.26, 5.58, 11.7], [0.12, 12.32, 8.94], [2.78, 8.58, 3.74], [4.37, 6.39, 6.49], [12.3, 6.65, 8.5], [11.19, 2.75, 7.02], [4.21, 13.48, 7.84], [7.56, 7.93, 4.87], [13.04, 14.12, 11.65], [1.18, 2.03, 10.45], [11.14, 3.29, 11.24], [3.6, 5.79, 10.59], [5.31, 10.54, 12.19], [3.66, 13.96, 4.11], [8.61, 7.65, 10.34], [13.34, 4.77, 1.2], [2.48, 11.42, 1.07], [7.62, 2.43, 11.78], [5.88, 2.88, 2.94], [8.0, 4.71, 6.69], [11.27, 8.09, 1.74], [12.27, 9.38, 11.86], [1.38, 8.88, 10.63], [1.18, 4.64, 7.34], [12.23, 1.44, 3.12], [0.68, 8.89, 6.54], [11.24, 9.59, 6.21], [4.07, 0.66, 11.85], [9.94, 13.53, 4.15], [12.67, 12.04, 1.02], [2.49, 7.55, 13.94], [9.82, 14.27, 14.19]]}}, "density": {"method": "The volume that VASP's r²SCAN+rVV10 gave after the learned potential's quench.", "known_error": "It was about 4% under the measured density in 32 chalcogenide glasses and films.", "g_per_cm3": 5.31}, "thermal_conductivity": {"method": "Calculated by the harmonic theory of Allen and Feldman, in r²SCAN+rVV10 without spin, by our plane-wave PAW DFT code. That relaxed the cell's atoms again at its volume, to 0.003 eV/Å, and found its force constants by perturbation theory, at 300 eV and Γ. They were interpolated to 4×4×4 wavevectors. The long-ranged forces of the Born charges are left out in this cell, and the levels there are smeared by 0.05 eV. A mode's diffusivity sums its couplings to the others by the heat flux, and we gave that sum's delta function a Gaussian's standard deviation of 0.39 meV, which is four spacings of the lower half of the modes. The modes have Bose–Einstein statistics, and the structure is frozen at every temperature. Anharmonicity, the long free paths of sound waves, any electrons' heat and a film's interfaces are left out.", "known_error": "It usually reads low, and it failed its check on changes. For about 35 chalcogenide glasses and films at room temperature, it gave a median of about 0.75 of the measured value, and 0.6 to 1.15 for eight in ten. Most bulk selenides read about 0.7, as did Ge₂Sb₂Te₅, the best-measured film, while one laboratory's films and two Te-rich glasses mostly read high. It followed the changes among bulk Ge–Ga–Se glasses, but among like tellurides it did worse than assuming none. Other temperatures are unchecked, and many such glasses soften or crystallise below 600 K.", "at_300_k_w_per_m_k": 0.163, "along_x_y_and_z_at_300_k_w_per_m_k": [0.16, 0.181, 0.147], "by_temperature_w_per_m_k": {"100 K": 0.149, "150 K": 0.157, "200 K": 0.16, "250 K": 0.162, "300 K": 0.163, "400 K": 0.163, "500 K": 0.164, "600 K": 0.164}, "notes_on_the_results": {"cautions": ["Its response to a field was very uneven, or off by over 10% by the program's estimate, so it was run again without the field."]}}, "run_times": ["r²SCAN+rVV10 relaxation, perturbation theory with a field and Allen–Feldman sums in our DFT code (100 atoms): 1,059 s on 16 vCPUs (AMD EPYC).", "r²SCAN+rVV10 relaxation, perturbation theory and Allen–Feldman sums in our DFT code (100 atoms): 890 s on 16 vCPUs (AMD EPYC)."]}